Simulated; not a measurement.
{"formula": "TbDy2YN4", "space_group": "P2/m", "property": "effective masses", "method": {"name": "r²SCAN without spin–orbit coupling or phonons, as the bare bands' conductivity masses, averaged over each edge's carriers at 300 K", "program": "Our DFT code and BoltzTraP2 26.3.1"}, "notes": ["A carrier's mass is the harmonic mean over directions.", "The distance to the next band is the least at one k-point, among the states within 0.1 eV of the edge.", "Real 4f levels, which are left out, can lie within the gap, and then take the place of a band edge.", "Coordinates of k are in the reciprocal axes of the conventional cell.", "The remaining notes are on the crystal's structure and ground state.", "Tb and Dy are calculated as trivalent, with their 4f electrons held in the core, so those moments and levels are left out. Their PAW files are pslibrary's, regenerated with an added f projector that was set by agreement with VASP."], "caution": "Some of these results are doubtful; see the notes after them.", "structure": {"cell": {"a": 6.001, "b": 3.464, "c": 6.001, "beta": 109.47}, "sites": [["Tb", "1a", 0, 0, 0], ["Dy", "1f", 0, 0.5, 0.5], ["Dy", "1g", 0.5, 0, 0.5], ["Y", "1e", 0.5, 0.5, 0], ["N", "2m", 0.2502, 0, 0.7491], ["N", "2n", 0.2509, 0.5, 0.2513]], "relaxed_in": "r²SCAN", "starting_structure": "a calculated one from the Alexandria database"}, "values": {"electron_mass_mₑ": 0.19, "electron_masses_by_direction_mₑ": {"along b": 0.18, "along [10−1]": 0.19, "along [101]": 0.2}, "electron_density_of_states_mass_mₑ": 0.56, "effective_density_of_conduction_states_at_300_K_per_cm3": 1e+19, "conduction_bottom_at": "zone-boundary point k = (0.5, 0.5, −0.5)", "distance_to_the_next_conduction_band_eV": 0.0, "hole_mass_mₑ": 0.5, "hole_masses_by_direction_mₑ": {"along b": 0.48, "at 8° from [101]": 0.5, "at 8° from [10−1]": 0.51}, "hole_density_of_states_mass_mₑ": 1.2, "effective_density_of_valence_states_at_300_K_per_cm3": 3.2e+19, "valence_top_at": "Γ", "distance_to_the_next_valence_band_eV": 0.0}, "ground_state": {"method": "r²SCAN", "program": "our DFT code", "energy_above_hull_meV_per_atom": 1, "magnetic_order_without_4f_moments": "none"}, "notes_on_the_results": {"notes": ["The conduction band comes within 0.02 eV of its bottom at Γ too.", "Two bands meet at the conduction bottom, to within 5 meV.", "Three bands meet at the valence top, to within 5 meV.", "The gap of these bands, 0.40 eV, is well under HSE06's, 0.89, so a light band's mass is probably too light.", "The remaining notes are on the crystal's structure and ground state.", "In r²SCAN, a gap as narrow as this crystal's is often half the real one, or less."], "on_the_method": {"known_error": "These bands' gap is far from HSE06's, which our tests don't cover, and a light band's mass can then be off by a factor of two or more."}}, "run_times": {"this_property": ["Our DFT code, r²SCAN single point with band energies, 2 runs (8 atoms, 225 k-points): 16 s (bands at 1 k-point) and 20 s (bands at 126 k-points) on 4 vCPUs (Intel Xeon).", "Our DFT code, r²SCAN single point with band energies, 4 runs (8 atoms, 225 k-points): from 10 s (bands at 279 k-points) to 16 s (bands at 320 k-points) on 16 vCPUs (Intel Xeon), summing to 52 s.", "BoltzTraP2, band interpolation and Boltzmann transport (8 atoms, 7 bands, 632 irreducible k-points): 9 s on 4 vCPUs (AMD EPYC).", "Together these used 17 vCPU-minutes."]}}